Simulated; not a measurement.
{"formula": "Nb3InSn", "space_group": "P2_1/m", "property": "plasma frequency and Fermi velocity", "method": {"name": "r²SCAN", "program": "The DFT code and BoltzTraP2 26.3.1", "known_error": "In our tests on 28 metals, its plasma frequencies missed the measured ones by 13% in the median and were mostly too high, most of all in the magnets Fe and FeSn, at 1.7 and 2.6 times the measured."}, "notes": ["BoltzTraP2 interpolated the bands from 2120 irreducible k-points. The sums over the Fermi surface are at 300 K, without spin–orbit coupling. The plasma frequency is Drude's, unscreened. All electrons are taken to have one mean free path λ, which isn't calculated. Correlations that make electrons heavier are left out."], "structure": {"cell": {"a": 7.164, "b": 3.651, "c": 7.419, "beta": 93.9}, "sites": [["Nb", "2e", 0.0298, 0.25, 0.1503], ["Nb", "2e", 0.254, 0.25, 0.7538], ["Nb", "2e", 0.4673, 0.25, 0.3499], ["In", "2e", 0.8431, 0.25, 0.5504], ["Sn", "2e", 0.6674, 0.25, 0.9396]], "relaxed_in": "r²SCAN", "starting_structure": "a calculated one from the Alexandria database"}, "values": {"plasma_frequency_eV": 3.73, "rms_fermi_velocity_1e5_m_per_s": 4.7, "resistivity_times_mean_free_path_1e-16_ohm_m2": 17.6, "lowest_plasma_frequency_eV": 3.46, "highest_plasma_frequency_eV": 4.13, "resistivity_times_mean_free_path_along_best_axis_1e-16_ohm_m2": 14.3, "resistivity_times_mean_free_path_along_worst_axis_1e-16_ohm_m2": 20.7}, "ground_state": {"method": "r²SCAN", "program": "dft", "energy_above_hull_meV_per_atom": 70, "magnetic_order": "none"}, "notes_on_the_results": {"notes": ["The plasma frequency is 4.13 eV at 17° from [101], 3.59 along b and 3.46 at 15° from [10−1], with a root mean square of 3.73. On their own k-mesh, these sums have 0.47 states per eV and atom at the Fermi level.", "The resistivity times λ is 14.3 × 10⁻¹⁶ Ω m² at 12° from [101], 19.2 along b and 20.7 at 10° from [10−1], with a harmonic mean of 17.6."]}, "run_times": {"this_property": ["r²SCAN single point with band energies, 8 runs (10 atoms, 224 k-points): from 11 s (bands at 320 k-points) to 39 s (bands at 1,060 k-points) on 16 vCPUs (AMD EPYC), summing to 2.6 min.", "BoltzTraP2, band interpolation and Boltzmann transport, 4 runs (10 atoms): from 3 s (5 bands, 116 irreducible k-points) to 20 s (6 bands, 2,120 irreducible k-points) on 4 vCPUs (AMD EPYC), summing to 32 s.", "Together these used 45 vCPU-minutes."]}}